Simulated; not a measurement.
{"formula": "RbNaZn2Sb2", "space_group": "P-3m1", "property": "Mössbauer parameters", "of": {"nucleus": "121Sb"}, "method": {"name": "r²SCAN+rVV10", "program": "dft", "known_error": "In our tests its isomer shifts missed 16 measured ones by 0.5 mm/s on average, and its quadrupole couplings missed 83 measured ones of various elements, three of them Sb's, by 10% in the median."}, "notes": ["The parameters are for atoms at rest. Velocities are for the γ ray of 37.13 keV. The coupling is eQVzz, for the ground level's tabulated quadrupole moment Q of −543 mb (Stone, IAEA, INDC(NDS)-0833, 2021).", "The isomer shift is against InSb, from the density at the nucleus by a straight line that is fitted to the measured shifts of 16 sites. In our tests that line put InSb itself at +0.47 mm/s, and not at zero. How well it ranks similar crystals hasn't been tested.", "Spin–orbit coupling is left out, which can move the gradients at and beside Sb. In our tests it moved some heavy elements' by next to nothing, and Bi's in Bi₂Se₃ by over half.", "The remaining notes are on the crystal's structure and ground state.", "Without spin–orbit coupling, a narrow gap in r²SCAN+rVV10 of a compound of Sb, Te, Hg or Tl can be too wide as well as too narrow.", "With spin–orbit coupling a gap in r²SCAN+rVV10 is usually too narrow, so it needn't be nearer the real one than the gap without."], "values": {"sites": {"Sb": {"isomer_shift_mm_per_s": 1.34, "quadrupole_coupling_mm_per_s": 5.05, "Vzz_1e21_V_per_m2": -11.5, "asymmetry": 0, "Vzz_axis": "along c"}}}, "structure": {"cell": {"a": 4.496, "c": 9.842}, "sites": [["Rb", "1a", 0, 0, 0], ["Na", "1b", 0, 0, 0.5], ["Zn", "2d", "1/3", "2/3", 0.2972], ["Sb", "2d", "1/3", "2/3", 0.7224]], "relaxed_in": "r²SCAN+rVV10", "starting_structure": "a calculated one from the Alexandria database"}, "ground_state": {"method": "r²SCAN+rVV10", "program": "dft", "energy_above_hull_meV_per_atom": 3, "magnetic_order": "none"}, "notes_on_the_results": {"notes": ["By Löwdin's projections, Sb's valence shell holds 1.76 s and 4.65 p electrons, of which the p orbital along the axis of Vzz holds 1.68 electrons, and the two across it 1.48 each on average. These counts move charge from anions to cations, so they compare only between sites with like neighbours, and to about 0.03 electron. In our tests an imbalance of under 0.2 electron followed the gradient poorly. In a few test crystals an s electron was worth about −19 mm/s of shift, and a p electron +1."]}, "run_times": {"this_property": ["r²SCAN+rVV10 single point with electric field gradients (6 atoms, 243 k-points): 11 s on 4 vCPUs (AMD EPYC).", "r²SCAN+rVV10 single point (6 atoms, 243 k-points): 9 s on 4 vCPUs (AMD EPYC).", "Together these used 80 vCPU-seconds."]}}